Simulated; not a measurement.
{"formula": "BaAgAuTe2", "space_group": "Cmme", "property": "lattice thermal conductivity", "of": {"temperature_K": 300}, "method": {"name": "harmonic phonons by finite displacements in r²SCAN+rVV10", "program": "Our DFT code for the forces and phonopy 4.13 for the interpolation, with our own scripts for the force constants and sums", "known_error": "In our tests of r²SCAN, 11 of 136 crystals with a measured structure had an imaginary mode, and in 7 crystals whose lowest mode was at 20i to 73i cm⁻¹, VASP's lay within 9 cm⁻¹ of it."}, "notes": ["Wavevectors q are in the reciprocal axes of the conventional cell. After ≡ comes the shortest equivalent one.", "The values leave out spin–orbit coupling.", "The remaining notes are on the crystal's structure and ground state.", "r²SCAN+rVV10 puts Cu's and Ag's filled d levels too high, so such a compound's gap is typically 0.6 to 1.1 eV too narrow, and can close."], "values": {"conductivity_W_per_m_K": null}, "structure": {"cell": {"a": 6.243, "b": 15.348, "c": 6.204}, "sites": [["Ag", "4a", 0.25, 0, 0], ["Ba", "4g", 0, 0.25, 0.2598], ["Au", "4d", 0, 0, 0.5], ["Te", "8m", 0, 0.1314, 0.7621]], "relaxed_in": "r²SCAN+rVV10", "starting_structure": "a calculated one from the Alexandria database"}, "ground_state": {"method": "r²SCAN+rVV10", "program": "our DFT code", "energy_above_hull_meV_per_atom": 93, "magnetic_order": "none"}, "notes_on_the_results": {"notes": ["No conductivity was calculated, since the Boltzmann equation needs every phonon to be real.", "There are imaginary modes at 6 of the 6 wavevectors that were calculated. The lowest calculated mode is 49i cm⁻¹ at the zone-boundary point q = (1, 0, 0) ≡ (0, 1, 0). It has 44% of its kinetic energy on Au, 34% on Te and 22% on Ag. So the crystal would distort at 0 K, unless zero-point motion prevents it. Heat can make such a structure stable, which harmonic phonons can't show."]}, "run_times": {"this_property": ["Our DFT code, r²SCAN+rVV10 single point, 47 runs: from 19 s (10 atoms, 256 k-points) to 2.2 min (20 atoms, 128 k-points) on 16 vCPUs, summing to 57 min.", "Our DFT code, r²SCAN DFPT permittivity and Born charges with their ground state (10 atoms, 72 k-points, 9×9×9 k-mesh for the density and further k-points of its own for the field's response): 3.1 min on 16 vCPUs (Intel Xeon).", "phonopy, phonon spectrum and thermal properties from given force constants (10 atoms): 2 s on 4 vCPUs (Intel Xeon).", "phonopy, phonon density of states from given force constants (10 atoms): 1 s on 4 vCPUs (Intel Xeon).", "Together these used 16 vCPU-hours."]}}